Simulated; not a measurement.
{"formula": "CaMo0.25Se0.75O4", "space_group": "I4_1/a", "property": "random alloy", "of": {"alloy": "CaMo1-xSexO4", "x": 0.75}, "method": {"name": "r²SCAN on a special quasirandom cell of 120 atoms, at 0 K and without the entropy of mixing; the gap is HSE06's without spin–orbit coupling, self-consistent on one k-point, plus what a dense mesh adds in the end members, and with degenerate band edges averaged", "program": "The DFT code, and icet 4.0 for the arrangement"}, "notes": ["In our tests two codes' mixing energies differed by up to 1.3 meV per atom, which here would be 0.04 eV in the interaction parameter.", "The distances are means over each shared site's 4 nearest atoms.", "The formation energy is relative to fcc Ca, bcc Mo, trigonal Se and O₂ molecules."], "caution": "Some of these results are doubtful; see the notes after them.", "structure": {"origin_choice": 2, "cell": {"a": 5.101, "c": 11.564}, "sites": [["Ca", "4a", 0, 0.25, 0.125], [{"Mo": 0.25, "Se": 0.75}, "4b", 0, 0.25, 0.625], ["O", "16f", 0.1366, 0.0085, 0.7034]], "relaxed_in": "r²SCAN", "starting_structure": "one between the relaxed CaMoO4 and CaSeO4, both begun in the structure of CaMoO4, which is a measured one from the Crystallography Open Database"}, "values": {"band_gap_eV": 5.34, "band_gap_with_spin_orbit_eV": 5.34, "gap_type": null, "bowing_at_this_x_eV": null, "end_members_gaps_in_this_structure_eV": {"CaMoO4": 4.88, "CaSeO4": 5.78}, "mixing_energy_meV_per_atom": 0.0, "interaction_parameter_eV_per_shared_site": -0.001, "formation_energy_eV_per_atom": -2.05, "density_g_per_cm3": 4.13, "volume_Å3_per_atom": 12.54, "volume_above_vegards_law_percent": 0.1, "mean_nearest_neighbour_distances_Å": {"Mo–O": 1.77, "Se–O": 1.65}}, "ground_state": {"method": "r²SCAN", "program": "dft", "energy_above_hull_meV_per_atom": 0}, "notes_on_the_results": {"notes": ["The valence top has only 44% of its weight at Γ and the conduction bottom has only 21% of its weight at Γ, unlike an end member's, so the gap counts as neither direct nor indirect. It may be narrower in a larger cell.", "The bowing has no value, since a band edge is unlike the end members'. Taken as they stand, the gaps would give 1.34 eV.", "The structure is the supercell's average, in CaMoO4's symmetry, and the atoms lie up to 0.13 Å from its sites. A learned potential took the relaxation's first steps, and DFT finished it."], "on_the_method": {"known_error": "In our tests on 35 oxides of early transition metals to which it gave over 4 eV, HSE06's gap was always wider than the measured one, mostly an edge of absorption, by 1.0 eV on average."}}, "run_times": {"this_property": ["r²SCAN single point, 2 runs (12 atoms): 5 s (75 k-points, spin-polarised) and 6 s (245 k-points) on 4 vCPUs.", "r²SCAN relaxation (12 atoms, 75 k-points, 5 steps): 3 s on one H100 GPU.", "r²SCAN single point with band energies, 2 runs (12 atoms, 75 k-points): 3 s (bands at 3 k-points) and 7 s (bands at 80 k-points) on 4 vCPUs (AMD EPYC).", "The learned potential PET-MAD, first guess at the structure, which DFT may not use (12 atoms): 7 s on 4 vCPUs (AMD EPYC).", "r²SCAN single point, 4 runs (12 atoms): from 6 s (75 k-points, spin-polarised) to 15 s (256 k-points) on 4 vCPUs, summing to 37 s.", "r²SCAN relaxation (12 atoms, 75 k-points, 5 steps): 9 s on 4 vCPUs (Intel Xeon).", "r²SCAN relaxation (120 atoms, 2×2×2 k-mesh, 4 steps): 84 s on 16 vCPUs (Intel Xeon).", "r²SCAN single point with band energies, 4 runs (12 atoms): from 4 s (10 k-points, bands at 2 k-points) to 13 s (75 k-points, bands at 81 k-points) on 4 vCPUs (Intel Xeon), summing to 27 s.", "r²SCAN single point with band energies (120 atoms, 1 k-point, bands at 5 k-points): 46 s on 16 vCPUs (Intel Xeon).", "The learned potential PET-MAD, relaxations of the shaken end members, with the choice of their supercell (120 atoms): 44 s on 4 vCPUs (AMD EPYC).", "HSE06 single point with band energies, 4 runs (12 atoms, bands at 2 k-points): from 7 s (32 k-points) to 19 s (10 k-points) on 16 vCPUs (Intel Xeon), summing to 51 s.", "icet and the learned potential PET-MAD, search for a special quasirandom structure, and its relaxation to start DFT from (120 atoms): 40 s on 4 vCPUs (AMD EPYC).", "r²SCAN+SOC single point with band energies, 2 runs (12 atoms, 10 k-points, bands at 2 k-points): 8 s each on 4 vCPUs (Intel Xeon).", "HSE06 single point with unfolded bands (120 atoms, 1 k-point, bands at 2 k-points): 17 min on 16 vCPUs (Intel Xeon).", "Together these used 5.6 vCPU-hours and 3 s of an H100.", "Its runs, timed or not, include those on its pure end members."]}}